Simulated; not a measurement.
{"formula": "SrLa4Mg5", "space_group": "P4/mmm", "property": "electric field gradients and quadrupole couplings", "method": {"name": "r²SCAN", "program": "dft", "known_error": "In our tests on 74 crystals, none a known magnet or with a U, 83 quadrupole couplings lay typically 10% from the measured ones, but small ones can be far off, and in four salts with nearly degenerate d orbitals Fe's Mössbauer splittings were mostly 1.6 to 3 times too large."}, "notes": ["The gradients are for atoms at rest. Vzz is the tensor's principal value of largest size. A coupling is the size of eQVzz/h, for the isotope's tabulated quadrupole moment Q (Stone, IAEA, INDC(NDS)-0833, 2021). A site's number counts its element's sites in the structure's order.", "The gradients are those of the magnetic state, whose order, uneven filling of the orbitals or slight distortion can give a site a gradient or an asymmetry that the structure's symmetry forbids. Where it makes a site's atoms differ, the largest is given. An NQR line leaves out the hyperfine field of that order, which would split it."], "caution": "Some of these results are doubtful; see the notes after them.", "structure": {"cell": {"a": 4.025, "c": 20.12}, "sites": [["Sr", "1a", 0, 0, 0], ["La", "2g", 0, 0, 0.2084], ["La", "2g", 0, 0, 0.4016], ["Mg", "1d", 0.5, 0.5, 0.5], ["Mg", "2h", 0.5, 0.5, 0.1116], ["Mg", "2h", 0.5, 0.5, 0.3047]], "relaxed_in": "r²SCAN", "starting_structure": "a calculated one from the Alexandria database"}, "values": {"sites": {"Sr": {"Vzz_1e21_V_per_m2": -3.25, "asymmetry": 0.0, "isotope": "87Sr", "quadrupole_coupling_size_MHz": 23.9, "highest_NQR_line_MHz": 3.99}, "La1": {"Vzz_1e21_V_per_m2": 2.66, "asymmetry": 0.0, "Vzz_axis": "along c", "isotope": "139La", "quadrupole_coupling_size_MHz": 13.3, "highest_NQR_line_MHz": 2.84}, "La2": {"Vzz_1e21_V_per_m2": 1.8, "asymmetry": 0.0, "Vzz_axis": "along c", "isotope": "139La", "quadrupole_coupling_size_MHz": 8.95, "highest_NQR_line_MHz": 1.92}, "Mg1": {"Vzz_1e21_V_per_m2": -0.08, "asymmetry": 0.0, "isotope": "25Mg", "quadrupole_coupling_size_MHz": 0.367, "highest_NQR_line_MHz": 0.11}, "Mg2": {"Vzz_1e21_V_per_m2": -0.13, "asymmetry": 0.0, "isotope": "25Mg", "quadrupole_coupling_size_MHz": 0.629, "highest_NQR_line_MHz": 0.189}, "Mg3": {"Vzz_1e21_V_per_m2": 0.08, "asymmetry": 0.0, "isotope": "25Mg", "quadrupole_coupling_size_MHz": 0.385, "highest_NQR_line_MHz": 0.116}}}, "ground_state": {"method": "r²SCAN", "program": "dft", "energy_above_hull_meV_per_atom": 13, "magnetic_order": "ferrimagnetic", "kind_of_order_is_decided_in_this_method": false}, "notes_on_the_results": {"notes": ["At Sr, Mg1, Mg2 and Mg3, a coarser mesh of k-points may change the gradient by up to a quarter, or by 0.04 × 10²¹ V/m² where it is small.", "The remaining notes are on the crystal's structure and ground state.", "The magnetic order is undecided, since the lowest states are too close to rank with confidence. DFT often gives a metal weak moments that the real one lacks, so this one's may not be real."]}, "run_times": {"this_property": ["r²SCAN single point with electric field gradients, 2 runs (10 atoms, spin-polarised): 40 s (576 k-points) and 51 s (1,200 k-points) on 16 vCPUs (AMD EPYC)."]}}